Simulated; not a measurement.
{"material": "amorphous SiO₂/largely crystalline HfO₂ with an oxide layer of 50% Ce and 50% Sc", "family": "dipole layers between amorphous silica and largely crystalline hafnia", "design": {"dopant": "Sc", "codopant": "Ce", "share": 50}, "added_cations_1e14_per_cm2": {"Ce": 3.63, "Sc": 3.63}, "method": "Learned potentials made this structure. NEP89 quenched the two films, and PET-MAD relaxed them, and then, with every mass set to 25 u, melted the middle of the stack at 5000 K, held it at 3200 K for 4.5 ps, cooled it to 1400 K in 9 ps and then to 100 K, and relaxed it. r²SCAN at 500 eV (PAW, Γ point, dipole correction) then relaxed it for up to 12 steps, towards 0.12 eV/Å. Atoms tagged 0 stayed where the potentials put them, and those tagged 2 moved as one body. The undoped stacks' and crystalline oxides' values were calculated beforehand in the DFT code, with the same PAW files. A threshold shift is the vacuum step of a blank, which is the same stack with a layer of HfO₂, less this stack's.", "check_against_measurements": "This method missed its check: for six elements, differences between mean shifts were 0.32 V off, where 0.25 was allowed and predicting no change gives 0.44. That supports a large change's direction, and not its size. The other quantities are unchecked. No measured shift was compared for Ce. Measured with Sc alone, in other stacks: −0.05 V for a whole film of its oxide, with fixed charge taken out (Adachi et al., ECS Transactions 11(4), 157, 2007).", "limits": "There is no silicon channel, gate metal or fixed charge, and the layer was put at the interface by hand. The potentials have no explicit long-range electrostatics. PET-MAD's energies favour large dipoles more than r²SCAN's do, so it probably exaggerates differences between layers. The slab's free faces can set its gap. The melt's height is fixed by an assumed volume for each oxide, which the added thickness mostly repeats.", "note": "This is one small glass. Its step scatters from glass to glass by 0.6 to 1.2 V, depending on the layer, so only the mean of many is a prediction. A state's shares are as the DFT code divides it among the atoms, and another division would give other shares.", "zero_of_the_shifts": "The blank only adds HfO₂ to HfO₂, which should shift nothing, yet its vacuum step lies 0.26 ± 0.05 V from that of the stack with no layer, for an unknown cause. So the zero of these shifts is unsure by about that much, and those from the blank were mostly more negative than the measured ones.", "threshold_shift_of_all_cells_V": {"mean": -0.417, "standard_error": 0.062, "cells": 126, "mean_from_the_stack_with_no_layer": -0.152}, "r2SCAN": {"vacuum_step_hafnia_less_silica_eV": -1.229, "slab_gap_eV": 1.373, "highest_filled_state_shares": {"O": 0.96, "Si": 0.0, "Hf": 0.04, "Ce": 0.0, "Sc": 0.0}, "lowest_empty_state_shares": {"O": 0.04, "Si": 0.0, "Hf": 0.0, "Ce": 0.96, "Sc": 0.0}, "threshold_shift_V": -0.331, "largest_force_left_eV_per_angstrom": 0.683, "dopants": {"Ce": {"effective_coordination_number": 5.13, "oxygen_bond_angstrom": 2.232, "share_of_its_oxygens_on_Si": 0.71, "share_of_its_oxygens_on_Hf": 0.29}, "Sc": {"effective_coordination_number": 5.32, "oxygen_bond_angstrom": 2.099, "share_of_its_oxygens_on_Si": 0.23, "share_of_its_oxygens_on_Hf": 0.82}}, "Si_O_Si_bridges": 40, "oxygens_on_one_Si": 17, "O_O_bonds": 0}, "structure_from_the_learned_potentials": {"cell_angstrom": [10.5, 10.5, 29.0], "elements": "O O Si O O O O Si Si O O Si O O O Si O O Si Si Si O O Si O O O Si O O Si Si O O O O O Si Si O O O Si Si O O Si O O Si O O O O O O O O O Si O Si Si O O O O Si Si O O Si O Hf O Hf O Hf Hf O O Hf Hf O O O O Hf O O O O O O O Hf O Hf O Hf O Hf O O Hf O O Hf O O O Hf O Hf O O O O O Hf O O O Hf O O O O Hf Hf O Hf Hf Hf O O O Hf O O O O O Hf O Ce Sc O Sc Ce O O Sc O O Ce Sc O Ce O O O O O O O", "tags": "0111010001010011100100100000110011000100101011101110101000011010111101111122111211212222112221121111121221112222222211111211121212211212222112221111111111111111111111", "positions_angstrom": [[2.293, 9.936, 7.148], [7.55, 0.348, 10.216], [4.724, 6.767, 11.795], [3.778, 3.188, 10.694], [10.026, 10.475, 7.353], [2.454, 5.453, 11.065], [7.614, 9.796, 6.044], [3.198, 8.731, 6.554], [0.568, 2.601, 8.621], [10.483, 1.415, 14.273], [9.346, 1.275, 5.256], [7.222, 6.716, 15.553], [1.461, 1.271, 8.629], [9.196, 4.045, 5.388], [4.978, 1.962, 17.791], [5.224, 5.477, 9.243], [8.272, 5.48, 15.646], [6.15, 9.936, 8.2], [1.002, 10.329, 8.048], [5.096, 3.837, 11.486], [3.392, 6.002, 7.43], [3.493, 7.612, 7.707], [6.615, 0.808, 15.576], [0.441, 7.893, 5.754], [5.853, 1.203, 6.238], [0.282, 7.858, 7.395], [1.754, 5.787, 7.496], [6.083, 5.442, 6.696], [4.954, 0.286, 10.451], [3.509, 7.556, 12.488], [0.398, 6.431, 8.206], [9.341, 2.633, 6.177], [5.969, 4.417, 10.227], [1.672, 3.214, 11.989], [2.081, 8.043, 5.482], [0.166, 2.857, 7.079], [4.703, 9.292, 6.072], [2.312, 3.932, 10.609], [6.062, 10.117, 6.584], [10.09, 9.16, 5.172], [0.421, 5.396, 15.31], [6.029, 2.026, 8.699], [0.757, 6.224, 16.726], [9.2, 10.286, 5.948], [0.882, 9.456, 9.425], [1.584, 3.747, 9.2], [0.784, 9.722, 11.018], [9.614, 5.577, 7.61], [9.918, 0.099, 11.351], [9.477, 4.525, 15.198], [9.996, 2.578, 9.883], [6.267, 6.156, 8.139], [2.185, 6.847, 17.267], [4.55, 5.86, 6.229], [2.029, 0.03, 11.649], [10.116, 6.56, 5.242], [7.469, 5.895, 5.922], [5.995, 3.833, 6.699], [8.076, 2.392, 7.157], [6.155, 0.535, 9.405], [2.892, 6.654, 14.776], [9.087, 5.544, 6.033], [8.292, 0.164, 11.629], [3.85, 4.76, 8.4], [0.55, 8.273, 11.707], [2.762, 7.257, 19.782], [4.708, 6.691, 10.173], [10.243, 6.913, 11.327], [6.465, 2.39, 7.182], [8.203, 1.462, 12.597], [0.126, 6.554, 9.779], [7.603, 7.825, 12.643], [6.297, 4.608, 20.202], [8.197, 0.762, 19.69], [4.679, 0.545, 21.818], [8.171, 1.807, 23.397], [8.028, 2.045, 18.06], [1.192, 5.942, 19.721], [3.05, 2.823, 17.52], [6.417, 2.958, 23.826], [7.309, 7.676, 16.873], [6.39, 8.546, 18.45], [9.917, 4.393, 22.295], [1.109, 2.181, 17.929], [4.678, 5.795, 21.813], [9.924, 0.516, 23.771], [1.168, 0.55, 21.814], [4.673, 7.054, 23.394], [9.519, 3.278, 16.233], [6.404, 1.928, 20.024], [9.927, 8.208, 23.824], [8.174, 8.523, 22.011], [4.676, 8.522, 22.006], [9.267, 3.843, 13.748], [0.556, 5.085, 17.914], [4.672, 1.807, 23.397], [6.378, 9.861, 20.189], [4.599, 5.878, 19.686], [3.019, 4.218, 16.14], [6.451, 3.326, 18.568], [5.488, 2.604, 12.404], [1.169, 1.808, 23.396], [8.056, 9.728, 18.323], [1.168, 3.274, 22.004], [1.17, 7.058, 23.391], [3.002, 9.894, 20.073], [2.855, 4.741, 20.114], [3.17, 8.676, 14.297], [6.428, 0.517, 23.769], [4.671, 3.269, 22.002], [2.92, 5.765, 23.756], [9.924, 9.645, 22.298], [8.167, 5.8, 21.814], [2.92, 4.388, 22.292], [8.168, 3.274, 22.006], [1.163, 5.798, 21.811], [5.717, 6.167, 15.43], [4.746, 4.575, 18.117], [6.636, 7.097, 19.764], [9.908, 8.976, 18.001], [4.692, 7.258, 18.12], [2.921, 8.205, 23.822], [4.805, 9.901, 18.152], [4.696, 0.774, 19.706], [9.925, 1.907, 19.841], [6.422, 5.765, 23.77], [1.338, 9.791, 18.039], [6.421, 8.207, 23.828], [3.071, 8.619, 18.276], [6.427, 9.64, 22.3], [8.179, 0.55, 21.816], [1.192, 0.845, 19.586], [8.333, 5.952, 19.74], [6.42, 4.392, 22.297], [0.185, 5.775, 12.373], [9.919, 2.959, 23.824], [2.921, 0.516, 23.765], [8.173, 7.055, 23.398], [2.92, 2.957, 23.822], [8.648, 7.143, 11.589], [10.009, 9.922, 19.997], [1.173, 8.525, 22.0], [9.918, 5.766, 23.766], [2.924, 9.641, 22.297], [7.779, 9.423, 12.496], [3.914, 1.022, 12.102], [1.087, 0.464, 15.69], [4.251, 10.398, 13.914], [4.035, 5.894, 16.414], [8.51, 1.354, 15.296], [9.902, 7.21, 19.385], [9.788, 10.457, 16.489], [4.719, 0.347, 16.125], [3.761, 8.967, 16.182], [3.013, 1.906, 19.563], [2.117, 5.501, 13.243], [9.802, 3.307, 18.304], [6.112, 7.451, 12.2], [10.059, 2.555, 12.162], [8.061, 4.623, 18.317], [2.967, 1.321, 16.173], [4.708, 5.183, 12.377], [10.264, 7.483, 16.745], [1.462, 9.419, 14.582], [7.753, 7.508, 14.208], [9.978, 4.674, 20.212]]}, "structure_after_r2SCAN": {"cell_angstrom": [10.5, 10.5, 29.0], "elements": "O O Si O O O O Si Si O O Si O O O Si O O Si Si Si O O Si O O O Si O O Si Si O O O O O Si Si O O O Si Si O O Si O O Si O O O O O O O O O Si O Si Si O O O O Si Si O O Si O Hf O Hf O Hf Hf O O Hf Hf O O O O Hf O O O O O O O Hf O Hf O Hf O Hf O O Hf O O Hf O O O Hf O Hf O O O O O Hf O O O Hf O O O O Hf Hf O Hf Hf Hf O O O Hf O O O O O Hf O Ce Sc O Sc Ce O O Sc O O Ce Sc O Ce O O O O O O O", "tags": "0111010001010011100100100000110011000100101011101110101000011010111101111122111211212222112221121111121221112222222211111211121212211212222112221111111111111111111111", "positions_angstrom": [[2.293, 9.936, 7.148], [7.393, 0.48, 10.239], [4.863, 6.442, 11.904], [3.86, 3.077, 10.506], [10.026, 10.475, 7.353], [2.608, 5.354, 11.063], [7.614, 9.796, 6.044], [3.198, 8.731, 6.554], [0.568, 2.601, 8.621], [10.61, 1.621, 13.971], [9.346, 1.275, 5.256], [7.341, 6.738, 15.347], [1.461, 1.271, 8.629], [9.196, 4.045, 5.388], [4.968, 2.053, 17.211], [5.252, 5.444, 9.239], [8.15, 5.395, 15.081], [6.15, 9.936, 8.2], [1.002, 10.329, 8.048], [5.208, 3.618, 11.332], [3.392, 6.002, 7.43], [3.493, 7.612, 7.707], [6.534, 0.412, 15.242], [0.441, 7.893, 5.754], [5.853, 1.203, 6.238], [0.282, 7.858, 7.395], [1.754, 5.787, 7.496], [6.083, 5.442, 6.696], [4.738, 0.243, 10.285], [3.678, 7.143, 12.738], [0.398, 6.431, 8.206], [9.341, 2.633, 6.177], [6.047, 4.33, 10.13], [1.833, 3.095, 11.904], [2.081, 8.043, 5.482], [0.166, 2.857, 7.079], [4.703, 9.292, 6.072], [2.419, 3.876, 10.535], [6.062, 10.117, 6.584], [10.09, 9.16, 5.172], [0.328, 5.23, 14.838], [6.029, 2.026, 8.699], [0.961, 6.26, 16.066], [9.2, 10.286, 5.948], [0.877, 9.41, 9.38], [1.56, 3.747, 9.203], [0.671, 9.69, 10.946], [9.614, 5.577, 7.61], [9.68, -0.205, 11.228], [9.385, 4.467, 14.64], [9.955, 2.486, 9.807], [6.267, 6.156, 8.139], [2.156, 6.814, 17.252], [4.55, 5.86, 6.229], [1.687, 0.296, 11.529], [10.116, 6.56, 5.242], [7.469, 5.895, 5.922], [5.995, 3.833, 6.699], [8.076, 2.392, 7.157], [6.038, 0.54, 9.378], [2.144, 6.743, 14.855], [9.087, 5.544, 6.033], [8.098, 0.04, 11.593], [3.85, 4.76, 8.4], [0.826, 8.247, 11.684], [2.9, 7.355, 19.49], [4.783, 6.585, 10.282], [10.446, 6.903, 11.345], [6.465, 2.39, 7.182], [8.194, 1.21, 12.692], [0.198, 6.544, 9.78], [7.663, 7.735, 12.586], [6.288, 4.698, 19.579], [8.217, 0.813, 19.092], [4.686, 0.646, 21.216], [8.178, 1.908, 22.795], [7.961, 2.042, 17.44], [1.248, 6.015, 19.066], [3.082, 2.93, 16.905], [6.424, 3.059, 23.224], [7.628, 7.407, 16.816], [6.399, 8.611, 18.025], [9.924, 4.494, 21.693], [1.132, 2.154, 17.216], [4.685, 5.896, 21.211], [9.931, 0.618, 23.169], [1.174, 0.652, 21.212], [4.68, 7.156, 22.792], [9.372, 3.241, 15.701], [6.407, 2.027, 19.444], [9.934, 8.309, 23.222], [8.181, 8.624, 21.409], [4.683, 8.623, 21.404], [9.185, 3.844, 13.175], [0.665, 5.042, 17.271], [4.679, 1.908, 22.795], [6.384, 9.979, 19.6], [4.582, 5.954, 19.169], [3.113, 4.332, 15.374], [6.436, 3.398, 17.985], [5.553, 2.317, 12.176], [1.176, 1.909, 22.794], [8.058, 9.733, 17.777], [1.175, 3.376, 21.403], [1.177, 7.159, 22.789], [2.97, 10.049, 19.537], [2.87, 4.789, 19.509], [2.836, 8.602, 14.018], [6.434, 0.618, 23.167], [4.678, 3.37, 21.4], [2.927, 5.866, 23.154], [9.931, 9.746, 21.696], [8.174, 5.902, 21.212], [2.926, 4.489, 21.69], [8.175, 3.375, 21.405], [1.169, 5.899, 21.209], [5.757, 6.459, 15.192], [4.675, 4.656, 17.5], [6.622, 7.214, 19.366], [9.9, 8.906, 17.442], [4.723, 7.348, 17.652], [2.928, 8.306, 23.22], [4.77, 9.947, 17.647], [4.688, 0.904, 19.123], [9.934, 1.993, 19.191], [6.429, 5.866, 23.168], [1.325, 9.822, 17.514], [6.428, 8.308, 23.226], [3.042, 8.669, 17.938], [6.434, 9.742, 21.698], [8.186, 0.651, 21.214], [1.176, 0.904, 18.997], [8.322, 6.05, 19.092], [6.427, 4.493, 21.695], [0.424, 5.763, 12.334], [9.926, 3.06, 23.222], [2.928, 0.617, 23.163], [8.18, 7.156, 22.796], [2.927, 3.058, 23.22], [8.882, 7.206, 11.658], [10.0, 10.006, 19.416], [1.18, 8.626, 21.398], [9.924, 5.868, 23.164], [2.931, 9.742, 21.695], [7.393, 9.26, 12.199], [3.726, 1.015, 11.937], [1.081, 0.667, 15.432], [4.097, 10.186, 13.555], [4.058, 6.086, 16.041], [8.353, 1.282, 15.061], [9.938, 7.274, 18.801], [9.742, 10.492, 16.045], [4.627, 0.217, 15.63], [3.576, 8.861, 15.81], [2.996, 2.011, 18.895], [2.184, 5.107, 13.261], [9.831, 3.418, 17.715], [6.335, 6.932, 12.271], [10.16, 2.274, 12.015], [8.072, 4.627, 17.745], [3.043, 1.46, 15.535], [4.814, 4.837, 12.368], [10.433, 7.509, 16.131], [1.298, 9.643, 14.247], [7.901, 7.728, 14.177], [9.988, 4.783, 19.574]]}, "run_times": ["melt and quench of 2 cells with the learned potential PET-MAD, 64 runs (166 atoms): 2,159 to 4,455 s each on 4 vCPUs (AMD EPYC, Intel Xeon).", "r²SCAN relaxation, 127 runs (166 atoms): 387 to 5,953 s each on 16 vCPUs (AMD EPYC, Intel Xeon).", "HSE06 single point, 4 runs (166 atoms): 468 to 1,099 s each on 16 vCPUs (AMD EPYC, Intel Xeon)."]}